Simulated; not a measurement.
{"formula": "Mn3FeAl4", "space_group": "P4/mmm", "property": "Raman spectrum", "method": {"name": "harmonic modes at Γ, from force constants by displacements in r²SCAN", "program": "The DFT code, with our own scripts for the modes and their symmetries", "known_error": "In our tests on 8 metals, half of 23 measured Raman lines were met within 2.1%, but three were 13 to 15% off."}, "notes": ["The lines' areas aren't calculated.", "Scattering by magnons is left out.", "The k-points can move a metal's low modes far: in our tests a denser mesh raised one by half in one metal, and made a large imaginary one real in another.", "Wavevectors q are in the reciprocal axes of the conventional cell.", "The remaining notes are on the crystal's structure and ground state.", "r²SCAN puts the magnetic metals Cr, Fe and Co too low in energy beside many of their compounds, so one that has been made can seem unstable, most of all where that element is among its competing phases.", "r²SCAN can give a metal moments that are too large, or that the real one lacks, and can choose the wrong order.", "r²SCAN's large moments on Mn made several metals' volumes over 5% too large in our tests."], "caution": "Some of these results are doubtful; see the notes after them.", "structure": {"cell": {"a": 2.754, "c": 14.367}, "sites": [["Mn", "1a", 0, 0, 0], ["Mn", "2g", 0, 0, 0.2523], ["Fe", "1b", 0, 0, 0.5], ["Al", "2h", 0.5, 0.5, 0.1263], ["Al", "2h", 0.5, 0.5, 0.3776]], "relaxed_in": "r²SCAN", "starting_structure": "a calculated one from the Alexandria database"}, "values": {"lines_allowed_by_symmetry": 6, "strongest_line_cm-1": null, "strongest_line_percent_of_area": null, "strongest_line_efficiency_1e-9_per_cm_per_sr": null, "total_efficiency_1e-9_per_cm_per_sr": null, "lines": [{"frequency_cm-1": 102, "symmetry": "Eg", "kinetic_energy_and_motion": "Mn 69%, Al 31%"}, {"frequency_cm-1": 111, "symmetry": "A1g", "kinetic_energy_and_motion": "Mn 70%, Al 30%"}, {"frequency_cm-1": 232, "symmetry": "Eg", "kinetic_energy_and_motion": "Al 99%"}, {"frequency_cm-1": 254, "symmetry": "A1g", "kinetic_energy_and_motion": "Al 99%"}, {"frequency_cm-1": 266, "symmetry": "Eg", "kinetic_energy_and_motion": "Al 70%, Mn 30%"}, {"frequency_cm-1": 310, "symmetry": "A1g", "kinetic_energy_and_motion": "Al 70%, Mn 30%"}], "optical_modes_by_where_symmetry_allows_them": {"Raman": "3A1g + 3Eg", "infrared": "4A2u + 4Eu"}}, "ground_state": {"method": "r²SCAN", "program": "dft", "energy_above_hull_meV_per_atom": 14, "magnetic_order": "ferrimagnetic"}, "notes_on_the_results": {"notes": ["In r²SCAN the crystal has no gap, so any laser would be in resonance.", "Its harmonic spectrum, by frozen waves, has a mode of 79i cm⁻¹ at q = (1/4, 1/4, 1/2), so the crystal may distort at 0 K, and all of this is for the undistorted structure. r²SCAN can invent an imaginary mode in a magnetic metal: in our test it gave a stable ferromagnet (hcp Co) a large one, in two programs."]}, "run_times": {"this_property": ["r²SCAN finite-difference Γ-point phonons with their ground state (8 atoms, 784 k-points, spin-polarised): 3.4 min on 16 vCPUs (AMD EPYC)."]}}